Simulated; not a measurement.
{"formula": "Ba3BiN", "space_group": "Pm-3m", "property": "Bader charges", "method": {"name": "r²SCAN+rVV10, with Bader's analysis of the density", "program": "our DFT code", "known_error": "In our tests on over 100 crystals, our DFT code's and VASP's mean charges of an element differed by 0.01 e in the median, and by about 0.3 e at most, in perchlorates, where our DFT code's match a calculation with all the electrons."}, "notes": ["A Bader charge is not an oxidation state: in a salt it's usually smaller, and in an alloy it also counts how the atoms share the space.", "Our own script averages the atoms' charges, and gives any maximum of the density on a bond between two like atoms of a non-metal or metalloid to those atoms.", "The values leave out spin–orbit coupling.", "The remaining notes are on the crystal's structure and ground state.", "Without spin–orbit coupling, the gap in r²SCAN+rVV10 of a compound of Pb, Bi or Po can be far wider than the real one, as it is in PbTe and Bi₂Te₃."], "caution": "The crystal's structure or ground state is in some doubt; see the notes after the results.", "structure": {"cell": {"a": 5.511}, "sites": [["Ba", "3c", 0, 0.5, 0.5], ["Bi", "1a", 0, 0, 0], ["N", "1b", 0.5, 0.5, 0.5]], "relaxed_in": "r²SCAN+rVV10", "starting_structure": "a calculated one from the Materials Project"}, "values": {"mean_charges_e": {"Ba": 1.25, "Bi": -1.86, "N": -1.88}, "mean_basin_volumes_Å3": {"Ba": 29.2, "Bi": 59.9, "N": 20.0}}, "ground_state": {"method": "r²SCAN+rVV10", "program": "our DFT code", "energy_above_hull_meV_per_atom": 62, "magnetic_order": "none"}, "notes_on_the_results": {"notes": ["The remaining notes are on the crystal's structure and ground state.", "The crystal lies 62 meV per atom above another structure of this formula, one from the Materials Project in space group P6_3/mmc."]}, "run_times": {"this_property": ["Our DFT code, r²SCAN+rVV10 single point with Bader charges (5 atoms, 9×9×9 k-mesh): 11 s on 4 vCPUs (AMD EPYC)."]}}